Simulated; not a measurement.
{"formula": "Cu14AlSi", "space_group": "Amm2", "property": "Bader charges", "method": {"name": "r²SCAN, with Bader's analysis of the density", "program": "our DFT code", "known_error": "In our tests on over 100 crystals, our DFT code's and VASP's mean charges of an element differed by 0.01 e in the median, and by about 0.3 e at most, in perchlorates, where our DFT code's match a calculation with all the electrons."}, "notes": ["Sites are numbered by element in the order of the structure's list, and are given only where an element's atoms differ by 0.05 e or more.", "A Bader charge is not an oxidation state: in a salt it's usually smaller, and in an alloy it also counts how the atoms share the space.", "Our own script averages the atoms' charges, and gives any maximum of the density on a bond between two like atoms of a non-metal or metalloid to those atoms.", "Electrons between the atoms, as in an electride, count as an atom's unless the density has a maximum there."], "structure": {"cell": {"a": 8.262, "b": 5.185, "c": 8.716}, "sites": [["Cu", "2a", 0, 0, 0], ["Cu", "2a", 0, 0, 0.4996], ["Cu", "4c", 0.2454, 0, 0.6716], ["Cu", "4c", 0.2507, 0, 0.1716], ["Cu", "4d", 0, 0.2485, 0.2501], ["Cu", "4e", 0.5, 0.2481, 0.5931], ["Cu", "8f", 0.25, 0.2487, 0.4211], ["Al", "2b", 0.5, 0, 0.8427], ["Si", "2b", 0.5, 0, 0.3441]], "relaxed_in": "r²SCAN", "starting_structure": "a calculated one from the Alexandria database"}, "values": {"mean_charges_e": {"Cu": -0.1, "Al": 1.79, "Si": -0.4}, "charges_of_unlike_sites_e": {"Cu1": 0.0, "Cu2": -0.02, "Cu3": -0.12, "Cu4": 0.01, "Cu5": 0.0, "Cu6": -0.28, "Cu7": -0.14}, "mean_basin_volumes_Å3": {"Cu": 11.8, "Al": 6.2, "Si": 14.8}}, "ground_state": {"method": "r²SCAN", "program": "our DFT code", "energy_above_hull_meV_per_atom": 37, "magnetic_order": "none"}, "run_times": {"this_property": ["Our DFT code, r²SCAN single point with Bader charges (16 atoms, 1,200 k-points): 44 s on 16 vCPUs (AMD EPYC)."]}}